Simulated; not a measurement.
{"material": "Ni₂In₃ on AlGaN₂(0001)", "family": "contacts to nitride semiconductors", "design": {"semiconductor": "AlGaN2", "face": "(0001)", "contact": "Ni2In3"}, "name": "Ni₂In₃ on AlGaN₂(0001)", "semiconductor": "AlGaN2", "semiconductor_face": "(0001)", "contact": "Ni2In3", "contact_structure": "relaxed from COD 1538148", "contact_space_group": "P-3m1", "spin": "none, so any magnetic order is left out", "terminating_element": null, "segregated_element": null, "method": "Periodic cells of alternating semiconductor and contact, each with two interfaces and its own orientation of the contact, which takes the strain. The learned potential PET-MAD chose each cell's endings and arrangement. Our DFT code then relaxed all but the semiconductor's middle in r²SCAN (PAW, 480 eV). A barrier joins r²SCAN's Fermi level to the bulk's HSE06 band edges through the electrostatic potential in that middle, with spin–orbit coupling in the valence edge. It is the named face's, and the interface energy is the mean of that face's and the opposite one's. The interface energy is against the bulk semiconductor and the strained contact, whose strain energy is the learned potential's, at the chemical potentials given, which are in the middle of any range that is left free, and against the pure element for any added atoms. That with no reservoir has each cell at the potentials that favour it least, of those that the two crystals allow with the difference between the two mixed elements held as given. A relaxation has settled once its forces are under 0.12 eV/Å and the next step promises under 0.03 eV, or once they are under 0.35 eV/Å and two steps have gained under 0.03 eV.", "check_against_measurements": {"summary": "This method failed its comparison with measurements on such contacts. Against published electron barriers of 13 contacts on GaN and AlN, it was 1.16 eV off (root mean square), though studies of n-type and p-type layers differ by more than that among themselves. Within one study, the difference between two contacts was 1.00 eV off, which is worse than the 0.42 eV of predicting none. AlGaN₂, BN, most compounds and interface energies are unchecked. That comparison came before the search was made to favour stoichiometric faces, and a rerun of most of its cases was still worse than predicting none. The calculated gaps of GaN and AlN are 3.15 and 5.61 eV, against a measured 3.43 (Liu et al., MRS Proceedings) and 6.02 (Physical Review B 82, 075208, 2010). So these values are this method's, and aren't known to be a real contact's.", "properties": {}}, "notes": ["across this face the ordered alloy is a stack of pure planes, and each face is tried with only three of its four endings, so which parent compound's layer the contact meets, and a surplus of up to a plane, needn't be a preference", "on this polar face the barrier is rough, as the potential's slope in the semiconductor's middle is followed in a straight line to the face", "every interface is clean and at 0 K; the search lets the outer 3 to 4 Å of each crystal mix, which for a reactive metal can take up most or all of the contact, as that may be only 11 Å thick", "the search is short and can miss the lowest arrangement, and the barriers have no image lowering or band bending", "the k-mesh is shifted to leave out the zone's centre, so states at a band's very edge aren't sampled; a negative barrier means that the Fermi level lies in the band, and its size is rough", "VASP supplied the band edges' small steps from the k-mesh to the true extrema, and the spin–orbit shift", "the two mixed elements' chemical potentials differ as the energies of formation of AlN and GaN do, or as nearly as the contact allows", "in choosing the cells, any more or less N than a stoichiometric face has was priced at whichever end of the semiconductor's range of chemical potentials favours it least", "AlGaN₂ is an ordered crystal, which stands for the alloy with equal parts", "the search could add or remove outer atoms, so the element that meets the contact needn't be the one that usually ends this face"], "electron_barrier_eV": 1.67, "hole_barrier_eV": 2.51, "hse06_band_gap_eV": 4.18, "interface_energy_J_per_m2": 1.68, "interface_energy_with_no_reservoir_J_per_m2": 1.81, "values_are": "means over the cells", "cells_without_a_result": 0, "barrier_standard_error_eV": 0.19, "barrier_standard_error_is": "from the 0.27 eV by which such a contact's cells usually scatter", "chemical_potentials_against_the_elements_eV": {"Al": -2.6, "Ga": -0.65, "N": -0.65, "Ni": -0.28, "In": -0.19}, "cells": [{"contact_face": "(10-10)", "contact_strains_percent": [3.1, -4.4], "area_angstrom2": 68.5, "formula": "Al32Ga40In37N72Ni21", "electron_barrier_eV": 1.77, "hole_barrier_eV": 2.41, "interface_energy_J_per_m2": 1.67, "rough_electron_barrier_at_the_opposite_face_eV": 2.49, "k_mesh": [6, 2, 1], "largest_force_eV_per_angstrom": 0.094, "relaxation_settled": true, "thickest_mixed_layer_angstrom": 0.0, "contact_atoms": 58, "contact_atoms_over_3.6_angstrom_from_the_semiconductors": 43, "structure_from_the_learned_potential": {"lattice_angstrom": [[0.0, 5.448, 0.0], [-12.582, 0.0, 0.0], [5.248, -0.616, 38.985]], "species": ["In", "In", "In", "Ni", "Ni", "Ni", "In", "In", "In", "In", "In", "In", "Ni", "Ni", "In", "N", "N", "N", "N", "N", "N", "N", "N", "Ga", "Ga", "Ga", "Ga", "Ga", "Ga", "Ga", "Ga", "N", "N", "N", "N", "N", "N", "N", "N", "Al", "Al", "Al", "Al", "Al", "Al", "Al", "Al", "N", "N", "N", "N", "N", "N", "N", "N", "Ga", "Ga", "Ga", "Ga", "Ga", "Ga", "Ga", "Ga", "N", "N", "N", "N", "N", "N", "N", "N", "Al", "Al", "Al", "Al", "Al", "Al", "Al", "Al", "N", "N", "N", "N", "N", "N", "N", "N", "Ga", "Ga", "Ga", "Ga", "Ga", "Ga", "Ga", "Ga", "N", "N", "N", "N", "N", "N", "N", "N", "Al", "Al", "Al", "Al", "Al", "Al", "Al", "Al", "N", "N", "N", "N", "N", "N", "N", "N", "Ga", "Ga", "Ga", "Ga", "Ga", "Ga", "Ga", "Ga", "N", "N", "N", "N", "N", "N", "N", "N", "Al", "Al", "Al", "Al", "Al", "Al", "Al", "Al", "N", "N", "N", "N", "N", "N", "N", "N", "Ga", "Ga", "Ga", "Ga", "Ga", "Ga", "Ga", "Ga", "Ni", "In", "In", "In", "In", "In", "In", "Ni", "Ni", "In", "Ni", "In", "In", "Ni", "Ni", "Ni", "In", "In", "In", "In", "In", "In", "In", "In", "In", "Ni", "Ni", "Ni", "Ni", "Ni", "Ni", "In", "In", "In", "In", "In", "In", "In", "In", "In", "Ni", "Ni", "Ni"], "cartesian_positions_angstrom": [[-9.433, 4.015, -15.036], [-1.045, 3.939, -14.94], [-5.252, 3.933, -14.932], [-5.412, 1.341, -14.831], [-0.839, 1.353, -14.808], [-9.437, 1.453, -14.763], [-3.136, 1.671, -13.712], [-11.209, 2.666, -12.883], [-7.668, 2.677, -12.875], [-9.433, 0.089, -12.611], [-6.088, 0.085, -12.593], [-0.204, 0.069, -12.588], [-5.09, 2.768, -12.523], [-1.198, 2.775, -12.518], [-3.148, 4.453, -12.362], [-4.739, 2.742, -10.586], [-1.552, 2.742, -10.583], [-11.004, 2.722, -10.571], [-7.871, 2.724, -10.568], [-9.437, 0.005, -10.487], [-0.012, 0.006, -10.44], [-6.281, 0.008, -10.442], [-3.147, 5.391, -10.404], [-3.145, 1.811, -9.952], [-9.437, 1.847, -9.88], [-11.013, 4.518, -9.872], [-7.861, 4.52, -9.871], [-12.573, 1.841, -9.862], [-6.299, 1.842, -9.863], [-1.553, 4.514, -9.776], [-4.741, 4.514, -9.778], [-3.146, 1.82, -7.938], [-11.006, 4.536, -7.908], [-9.436, 1.819, -7.911], [-7.867, 4.537, -7.908], [0.001, 1.821, -7.896], [-6.291, 1.821, -7.896], [-1.565, 4.53, -7.849], [-4.726, 4.531, -7.85], [-3.146, 0.009, -7.323], [-9.437, 0.001, -7.334], [-11.007, 2.725, -7.321], [-7.865, 2.726, -7.321], [-12.571, 0.003, -7.315], [-6.302, 0.003, -7.315], [-1.579, 2.71, -7.312], [-4.713, 2.711, -7.312], [-9.437, 0.002, -5.438], [-11.009, 2.725, -5.429], [-6.297, 5.45, -5.426], [-7.866, 2.725, -5.43], [-3.147, 5.452, -5.429], [-4.717, 2.718, -5.422], [0.004, 0.002, -5.426], [-1.576, 2.718, -5.422], [-11.006, 4.541, -4.76], [-12.581, 1.817, -4.758], [-7.867, 4.541, -4.76], [-9.437, 1.816, -4.761], [-4.72, 4.54, -4.764], [-6.294, 1.817, -4.758], [-1.573, 4.54, -4.764], [-3.146, 1.814, -4.752], [-11.009, 4.54, -2.798], [-12.582, 1.816, -2.798], [-7.864, 4.54, -2.798], [-9.436, 1.816, -2.798], [-4.718, 4.54, -2.798], [-6.291, 1.816, -2.798], [-1.573, 4.54, -2.798], [-3.145, 1.816, -2.798], [-9.436, 0.0, -2.226], [-11.009, 2.724, -2.226], [-6.291, 5.448, -2.226], [-7.864, 2.724, -2.226], [-3.145, 5.448, -2.226], [-4.718, 2.724, -2.226], [0.0, 0.0, -2.226], [-1.573, 2.724, -2.226], [-9.436, 0.0, -0.334], [-11.009, 2.724, -0.334], [-6.291, 5.448, -0.334], [-7.864, 2.724, -0.334], [-3.145, 5.448, -0.334], [-4.718, 2.724, -0.334], [0.0, 0.0, -0.334], [-1.573, 2.724, -0.334], [-11.009, 4.54, 0.334], [-12.582, 1.816, 0.334], [-7.864, 4.54, 0.334], [-9.436, 1.816, 0.334], [-4.718, 4.54, 0.334], [-6.291, 1.816, 0.334], [-1.573, 4.54, 0.334], [-3.145, 1.816, 0.334], [-11.009, 4.54, 2.3], [-12.582, 1.816, 2.3], [-7.864, 4.54, 2.3], [-9.436, 1.816, 2.3], [-4.718, 4.54, 2.3], [-6.291, 1.816, 2.3], [-1.573, 4.54, 2.3], [-3.145, 1.816, 2.3], [-9.436, 0.0, 2.872], [-11.009, 2.724, 2.872], [-6.291, 5.448, 2.872], [-7.864, 2.724, 2.872], [-3.145, 5.448, 2.872], [-4.718, 2.724, 2.872], [0.0, 0.0, 2.872], [-1.573, 2.724, 2.872], [-9.446, 0.004, 4.772], [-11.011, 2.726, 4.779], [-6.292, 5.453, 4.774], [-7.87, 2.726, 4.768], [-3.138, 5.451, 4.772], [-4.714, 2.726, 4.768], [-0.001, -0.006, 4.776], [-1.573, 2.726, 4.779], [-11.011, 4.541, 5.438], [-12.582, 1.809, 5.424], [-7.873, 4.543, 5.41], [-9.438, 1.816, 5.428], [-4.71, 4.543, 5.41], [-6.292, 1.829, 5.413], [-1.572, 4.541, 5.438], [-3.146, 1.816, 5.428], [-4.708, 4.55, 7.377], [-7.874, 4.55, 7.377], [-6.291, 1.843, 7.385], [0.001, 1.794, 7.396], [-11.008, 4.536, 7.43], [-1.573, 4.536, 7.43], [-3.149, 1.815, 7.408], [-9.432, 1.815, 7.409], [-6.291, 0.012, 7.876], [-1.563, 2.705, 7.949], [-4.715, 2.746, 7.949], [-11.018, 2.706, 7.951], [-7.866, 2.746, 7.95], [-3.153, 5.451, 7.973], [-9.428, 5.451, 7.975], [0.0, 5.44, 7.992], [-6.293, 0.02, 9.746], [-1.552, 2.676, 9.845], [-11.033, 2.676, 9.847], [-4.718, 2.771, 9.863], [-7.866, 2.771, 9.864], [-3.169, 5.458, 9.907], [-9.416, 5.457, 9.91], [-12.583, 5.419, 9.936], [-9.42, 1.843, 10.522], [-3.165, 1.843, 10.518], [-6.292, 1.799, 10.452], [-1.6, 4.501, 10.529], [-10.987, 4.5, 10.533], [-7.804, 4.598, 10.573], [-4.782, 4.598, 10.573], [-0.002, 1.789, 10.608], [-6.281, 0.317, 12.578], [-6.288, 3.198, 12.861], [-2.23, 3.391, 12.891], [-10.34, 3.391, 12.894], [-12.573, 1.425, 13.64], [-8.514, 1.157, 13.584], [-4.055, 1.158, 13.583], [-10.471, 2.154, 15.182], [-2.092, 2.154, 15.172], [-6.29, 4.913, 15.187], [-6.288, 2.066, 15.156], [-2.065, 4.954, 15.265], [-10.496, 4.955, 15.268], [-4.184, 0.627, 16.32], [-8.38, 0.631, 16.333], [-12.573, 0.668, 16.281], [-4.212, 3.265, 16.395], [-8.362, 3.266, 16.418], [-12.571, 3.294, 16.463], [-6.278, 1.405, 17.704], [-10.476, 1.418, 17.725], [-2.097, 1.445, 17.712], [-4.181, 4.931, 18.889], [-8.373, 4.936, 18.915], [-12.589, 4.958, 18.935], [-4.194, 2.206, 19.034], [-8.361, 2.199, 19.035], [-12.586, 2.217, 19.032], [-6.273, 0.625, 20.198], [-10.474, 0.629, 20.239], [-2.1, 0.633, 20.199], [-6.273, 3.352, 20.322], [-10.474, 3.328, 20.25], [-2.11, 3.356, 20.329], [-8.355, 1.399, 21.548], [-12.598, 1.412, 21.543], [-4.189, 1.373, 21.534], [-6.274, 5.024, 22.816], [-10.487, 4.949, 22.711], [-2.095, 5.029, 22.821], [-6.254, 2.234, 22.847], [-10.477, 2.217, 22.781], [-2.121, 2.232, 22.843]]}, "structure_relaxed_in_r2scan": {"lattice_angstrom": [[0.0, 5.448, 0.0], [-12.582, 0.0, 0.0], [5.229, -0.676, 38.937]], "species": ["In", "In", "In", "Ni", "Ni", "Ni", "In", "In", "In", "In", "In", "In", "Ni", "Ni", "In", "N", "N", "N", "N", "N", "N", "N", "N", "Ga", "Ga", "Ga", "Ga", "Ga", "Ga", "Ga", "Ga", "N", "N", "N", "N", "N", "N", "N", "N", "Al", "Al", "Al", "Al", "Al", "Al", "Al", "Al", "N", "N", "N", "N", "N", "N", "N", "N", "Ga", "Ga", "Ga", "Ga", "Ga", "Ga", "Ga", "Ga", "N", "N", "N", "N", "N", "N", "N", "N", "Al", "Al", "Al", "Al", "Al", "Al", "Al", "Al", "N", "N", "N", "N", "N", "N", "N", "N", "Ga", "Ga", "Ga", "Ga", "Ga", "Ga", "Ga", "Ga", "N", "N", "N", "N", "N", "N", "N", "N", "Al", "Al", "Al", "Al", "Al", "Al", "Al", "Al", "N", "N", "N", "N", "N", "N", "N", "N", "Ga", "Ga", "Ga", "Ga", "Ga", "Ga", "Ga", "Ga", "N", "N", "N", "N", "N", "N", "N", "N", "Al", "Al", "Al", "Al", "Al", "Al", "Al", "Al", "N", "N", "N", "N", "N", "N", "N", "N", "Ga", "Ga", "Ga", "Ga", "Ga", "Ga", "Ga", "Ga", "Ni", "In", "In", "In", "In", "In", "In", "Ni", "Ni", "In", "Ni", "In", "In", "Ni", "Ni", "Ni", "In", "In", "In", "In", "In", "In", "In", "In", "In", "Ni", "Ni", "Ni", "Ni", "Ni", "Ni", "In", "In", "In", "In", "In", "In", "In", "In", "In", "Ni", "Ni", "Ni"], "cartesian_positions_angstrom": [[-9.424, 4.021, -15.067], [-1.016, 3.928, -14.931], [-5.249, 3.918, -14.924], [-5.349, 1.291, -14.823], [-0.884, 1.312, -14.808], [-9.432, 1.472, -14.705], [-3.124, 1.742, -13.686], [-11.18, 2.7, -12.874], [-7.688, 2.71, -12.858], [-9.428, 0.046, -12.601], [-6.127, 0.093, -12.596], [-0.163, 0.082, -12.593], [-5.102, 2.798, -12.496], [-1.176, 2.822, -12.489], [-3.149, 4.498, -12.377], [-4.739, 2.738, -10.552], [-1.554, 2.74, -10.55], [-11.002, 2.719, -10.551], [-7.872, 2.72, -10.544], [-9.437, 0.0, -10.471], [-0.008, 0.009, -10.434], [-6.284, 0.007, -10.434], [-3.147, 5.398, -10.402], [-3.146, 1.815, -9.95], [-9.438, 1.84, -9.877], [-11.013, 4.517, -9.869], [-7.86, 4.518, -9.866], [-12.575, 1.84, -9.864], [-6.298, 1.838, -9.863], [-1.552, 4.518, -9.785], [-4.741, 4.516, -9.786], [-3.146, 1.82, -7.924], [-11.006, 4.536, -7.893], [-9.437, 1.818, -7.896], [-7.867, 4.536, -7.892], [0.002, 1.822, -7.884], [-6.293, 1.822, -7.883], [-1.564, 4.533, -7.843], [-4.727, 4.532, -7.843], [-3.146, 0.009, -7.326], [-9.437, 0.001, -7.33], [-11.007, 2.725, -7.319], [-7.866, 2.724, -7.319], [-12.572, 0.004, -7.316], [-6.301, 0.003, -7.315], [-1.578, 2.712, -7.314], [-4.713, 2.712, -7.314], [-9.436, 0.001, -5.427], [-11.008, 2.725, -5.42], [-6.295, 5.449, -5.417], [-7.865, 2.724, -5.42], [-3.146, 5.451, -5.423], [-4.716, 2.718, -5.416], [0.004, 0.001, -5.418], [-1.575, 2.718, -5.416], [-11.006, 4.54, -4.763], [-12.581, 1.816, -4.762], [-7.866, 4.54, -4.764], [-9.436, 1.815, -4.764], [-4.718, 4.539, -4.768], [-6.292, 1.816, -4.762], [-1.573, 4.54, -4.768], [-3.146, 1.813, -4.758], [-11.009, 4.54, -2.798], [-12.582, 1.816, -2.798], [-7.864, 4.54, -2.798], [-9.436, 1.816, -2.798], [-4.718, 4.54, -2.798], [-6.291, 1.816, -2.798], [-1.573, 4.54, -2.798], [-3.145, 1.816, -2.798], [-9.436, 0.0, -2.226], [-11.009, 2.724, -2.226], [-6.291, 5.448, -2.226], [-7.864, 2.724, -2.226], [-3.145, 5.448, -2.226], [-4.718, 2.724, -2.226], [0.0, 0.0, -2.226], [-1.573, 2.724, -2.226], [-9.436, 0.0, -0.334], [-11.009, 2.724, -0.334], [-6.291, 5.448, -0.334], [-7.864, 2.724, -0.334], [-3.145, 5.448, -0.334], [-4.718, 2.724, -0.334], [0.0, 0.0, -0.334], [-1.573, 2.724, -0.334], [-11.009, 4.54, 0.334], [-12.582, 1.816, 0.334], [-7.864, 4.54, 0.334], [-9.436, 1.816, 0.334], [-4.718, 4.54, 0.334], [-6.291, 1.816, 0.334], [-1.573, 4.54, 0.334], [-3.145, 1.816, 0.334], [-11.009, 4.54, 2.3], [-12.582, 1.816, 2.3], [-7.864, 4.54, 2.3], [-9.436, 1.816, 2.3], [-4.718, 4.54, 2.3], [-6.291, 1.816, 2.3], [-1.573, 4.54, 2.3], [-3.145, 1.816, 2.3], [-9.436, 0.0, 2.872], [-11.009, 2.724, 2.872], [-6.291, 5.448, 2.872], [-7.864, 2.724, 2.872], [-3.145, 5.448, 2.872], [-4.718, 2.724, 2.872], [0.0, 0.0, 2.872], [-1.573, 2.724, 2.872], [-9.444, 0.009, 4.766], [-11.009, 2.733, 4.775], [-6.29, 5.459, 4.769], [-7.868, 2.733, 4.761], [-3.136, 5.457, 4.766], [-4.712, 2.733, 4.762], [0.001, -0.0, 4.77], [-1.571, 2.733, 4.775], [-11.01, 4.55, 5.445], [-12.581, 1.814, 5.428], [-7.872, 4.55, 5.417], [-9.435, 1.822, 5.434], [-4.708, 4.55, 5.416], [-6.29, 1.838, 5.416], [-1.57, 4.549, 5.445], [-3.145, 1.822, 5.434], [-4.706, 4.567, 7.371], [-7.872, 4.567, 7.371], [-6.289, 1.861, 7.371], [0.002, 1.808, 7.388], [-11.006, 4.555, 7.421], [-1.572, 4.555, 7.421], [-3.149, 1.831, 7.399], [-9.429, 1.832, 7.4], [-6.289, 0.033, 7.888], [-1.562, 2.724, 7.957], [-4.716, 2.763, 7.964], [-11.016, 2.724, 7.957], [-7.861, 2.763, 7.964], [-3.151, 5.469, 7.994], [-9.426, 5.47, 7.994], [0.002, 5.454, 8.013], [-6.288, 0.056, 9.739], [-1.542, 2.706, 9.836], [-11.034, 2.707, 9.834], [-4.718, 2.802, 9.863], [-7.856, 2.803, 9.864], [-3.164, 5.491, 9.916], [-9.411, 5.493, 9.915], [-12.578, 5.434, 9.947], [-9.417, 1.885, 10.538], [-3.159, 1.884, 10.54], [-6.287, 1.825, 10.501], [-1.601, 4.527, 10.58], [-10.974, 4.527, 10.582], [-7.793, 4.635, 10.596], [-4.783, 4.634, 10.595], [0.004, 1.815, 10.609], [-6.289, 0.305, 12.577], [-6.28, 3.18, 12.858], [-2.281, 3.324, 12.852], [-10.288, 3.327, 12.85], [-12.572, 1.495, 13.657], [-8.486, 1.112, 13.655], [-4.081, 1.098, 13.642], [-10.469, 2.122, 15.181], [-2.102, 2.117, 15.177], [-6.293, 4.852, 15.211], [-6.283, 2.022, 15.16], [-2.055, 4.901, 15.221], [-10.513, 4.901, 15.22], [-4.188, 0.576, 16.325], [-8.382, 0.579, 16.339], [-12.578, 0.619, 16.266], [-4.193, 3.223, 16.406], [-8.382, 3.224, 16.427], [-12.572, 3.255, 16.475], [-6.28, 1.368, 17.698], [-10.484, 1.35, 17.701], [-2.095, 1.382, 17.698], [-4.187, 4.877, 18.892], [-8.373, 4.884, 18.918], [-12.594, 4.903, 18.932], [-4.191, 2.134, 19.038], [-8.379, 2.125, 19.016], [-12.58, 2.138, 19.015], [-6.278, 0.574, 20.183], [-10.482, 0.582, 20.219], [-2.106, 0.586, 20.183], [-6.279, 3.296, 20.294], [-10.478, 3.278, 20.233], [-2.105, 3.304, 20.302], [-8.367, 1.342, 21.528], [-12.598, 1.355, 21.529], [-4.193, 1.3, 21.532], [-6.291, 4.978, 22.799], [-10.488, 4.88, 22.704], [-2.094, 4.981, 22.808], [-6.266, 2.182, 22.779], [-10.479, 2.135, 22.77], [-2.122, 2.181, 22.787]]}}, {"contact_face": "(10-10)", "contact_strains_percent": [3.1, -4.4], "area_angstrom2": 68.5, "formula": "Al32Ga40In37N72Ni20", "electron_barrier_eV": 1.57, "hole_barrier_eV": 2.62, "interface_energy_J_per_m2": 1.68, "rough_electron_barrier_at_the_opposite_face_eV": 2.18, "k_mesh": [6, 2, 1], "largest_force_eV_per_angstrom": 0.117, "relaxation_settled": true, "thickest_mixed_layer_angstrom": 0.0, "contact_atoms": 57, "contact_atoms_over_3.6_angstrom_from_the_semiconductors": 42, "structure_from_the_learned_potential": {"lattice_angstrom": [[0.0, 5.448, 0.0], [-12.582, 0.0, 0.0], [4.208, 1.743, 38.861]], "species": ["In", "In", "In", "Ni", "Ni", "Ni", "In", "In", "In", "In", "In", "In", "In", "Ni", "N", "N", "N", "N", "N", "N", "N", "N", "Ga", "Ga", "Ga", "Ga", "Ga", "Ga", "Ga", "Ga", "N", "N", "N", "N", "N", "N", "N", "N", "Al", "Al", "Al", "Al", "Al", "Al", "Al", "Al", "N", "N", "N", "N", "N", "N", "N", "N", "Ga", "Ga", "Ga", "Ga", "Ga", "Ga", "Ga", "Ga", "N", "N", "N", "N", "N", "N", "N", "N", "Al", "Al", "Al", "Al", "Al", "Al", "Al", "Al", "N", "N", "N", "N", "N", "N", "N", "N", "Ga", "Ga", "Ga", "Ga", "Ga", "Ga", "Ga", "Ga", "N", "N", "N", "N", "N", "N", "N", "N", "Al", "Al", "Al", "Al", "Al", "Al", "Al", "Al", "N", "N", "N", "N", "N", "N", "N", "N", "Ga", "Ga", "Ga", "Ga", "Ga", "Ga", "Ga", "Ga", "N", "N", "N", "N", "N", "N", "N", "N", "Al", "Al", "Al", "Al", "Al", "Al", "Al", "Al", "N", "N", "N", "N", "N", "N", "N", "N", "Ga", "Ga", "Ga", "Ga", "Ga", "Ga", "Ga", "Ga", "In", "Ni", "In", "In", "In", "In", "In", "Ni", "Ni", "Ni", "In", "In", "In", "Ni", "Ni", "Ni", "In", "In", "In", "In", "In", "In", "In", "In", "In", "Ni", "Ni", "Ni", "Ni", "Ni", "Ni", "In", "In", "In", "In", "In", "In", "In", "In", "In", "Ni", "Ni", "Ni"], "cartesian_positions_angstrom": [[-4.191, 4.093, -15.04], [-8.405, 4.1, -15.035], [-0.004, 4.403, -14.704], [-4.214, 1.224, -14.658], [-8.382, 1.233, -14.658], [0.004, 1.586, -14.559], [-6.293, 0.013, -12.985], [-2.72, 5.421, -12.743], [-9.872, 5.424, -12.742], [-11.076, 2.666, -12.621], [-1.507, 2.662, -12.618], [-7.843, 2.635, -12.592], [-4.733, 2.634, -12.592], [-0.006, 0.236, -12.444], [-6.292, 0.007, -10.618], [-0.001, 0.0, -10.536], [-3.134, 0.003, -10.533], [-9.452, 0.003, -10.533], [-7.873, 2.716, -10.463], [-4.71, 2.716, -10.462], [-11.02, 2.722, -10.437], [-1.563, 2.722, -10.434], [-4.722, 4.566, -9.905], [-7.861, 4.566, -9.906], [-1.561, 4.55, -9.846], [-11.023, 4.549, -9.845], [-6.292, 1.785, -9.854], [-9.452, 1.799, -9.831], [-0.0, 1.792, -9.816], [-3.131, 1.799, -9.83], [-4.722, 4.545, -7.925], [-7.861, 4.545, -7.926], [-6.291, 1.809, -7.903], [-11.011, 4.542, -7.882], [-1.571, 4.543, -7.882], [-9.435, 1.812, -7.883], [-3.146, 1.812, -7.882], [0.0, 1.808, -7.864], [-7.862, 2.728, -7.332], [-4.72, 2.729, -7.331], [-6.291, 5.443, -7.326], [-1.573, 2.724, -7.31], [-9.432, 5.444, -7.318], [-11.009, 2.724, -7.31], [-3.149, 5.443, -7.317], [-0.0, 5.444, -7.297], [-9.433, -0.002, -5.427], [-11.008, 2.724, -5.421], [-6.292, 5.447, -5.434], [-7.862, 2.727, -5.437], [-3.151, 5.446, -5.427], [-4.722, 2.727, -5.437], [-0.001, -0.002, -5.412], [-1.576, 2.724, -5.421], [-11.007, 4.54, -4.755], [-12.582, 1.818, -4.756], [-7.862, 4.54, -4.759], [-9.433, 1.816, -4.761], [-4.721, 4.54, -4.759], [-6.292, 1.817, -4.764], [-1.577, 4.54, -4.755], [-3.15, 1.816, -4.761], [-11.009, 4.54, -2.798], [-12.582, 1.816, -2.798], [-7.864, 4.54, -2.798], [-9.436, 1.816, -2.798], [-4.718, 4.54, -2.798], [-6.291, 1.816, -2.798], [-1.573, 4.54, -2.798], [-3.145, 1.816, -2.798], [-9.436, 0.0, -2.226], [-11.009, 2.724, -2.226], [-6.291, 5.448, -2.226], [-7.864, 2.724, -2.226], [-3.145, 5.448, -2.226], [-4.718, 2.724, -2.226], [0.0, 0.0, -2.226], [-1.573, 2.724, -2.226], [-9.436, 0.0, -0.334], [-11.009, 2.724, -0.334], [-6.291, 5.448, -0.334], [-7.864, 2.724, -0.334], [-3.145, 5.448, -0.334], [-4.718, 2.724, -0.334], [0.0, 0.0, -0.334], [-1.573, 2.724, -0.334], [-11.009, 4.54, 0.334], [-12.582, 1.816, 0.334], [-7.864, 4.54, 0.334], [-9.436, 1.816, 0.334], [-4.718, 4.54, 0.334], [-6.291, 1.816, 0.334], [-1.573, 4.54, 0.334], [-3.145, 1.816, 0.334], [-11.009, 4.54, 2.3], [-12.582, 1.816, 2.3], [-7.864, 4.54, 2.3], [-9.436, 1.816, 2.3], [-4.718, 4.54, 2.3], [-6.291, 1.816, 2.3], [-1.573, 4.54, 2.3], [-3.145, 1.816, 2.3], [-9.436, 0.0, 2.872], [-11.009, 2.724, 2.872], [-6.291, 5.448, 2.872], [-7.864, 2.724, 2.872], [-3.145, 5.448, 2.872], [-4.718, 2.724, 2.872], [0.0, 0.0, 2.872], [-1.573, 2.724, 2.872], [-9.447, -0.0, 4.772], [-11.015, 2.727, 4.778], [-6.292, 5.448, 4.762], [-7.874, 2.719, 4.767], [-3.138, 5.45, 4.772], [-4.711, 2.721, 4.767], [-0.001, 0.004, 4.785], [-1.569, 2.727, 4.778], [-11.012, 4.539, 5.44], [-12.582, 1.82, 5.443], [-7.868, 4.54, 5.404], [-9.447, 1.814, 5.427], [-4.716, 4.541, 5.403], [-6.292, 1.819, 5.404], [-1.571, 4.54, 5.44], [-3.137, 1.816, 5.427], [-6.29, 1.824, 7.368], [-4.719, 4.539, 7.364], [-11.009, 4.54, 7.428], [-1.572, 4.54, 7.43], [0.001, 1.827, 7.435], [-7.862, 4.538, 7.363], [-9.452, 1.812, 7.407], [-3.129, 1.812, 7.408], [-9.414, 5.438, 7.955], [-7.869, 2.728, 7.914], [-6.291, 0.003, 7.905], [-3.167, 5.439, 7.956], [-4.712, 2.729, 7.915], [-11.009, 2.729, 7.996], [-1.571, 2.729, 7.997], [0.001, 0.01, 7.982], [-6.294, 0.022, 9.784], [-9.369, 5.42, 9.863], [-4.699, 2.725, 9.811], [-3.214, 5.423, 9.864], [-12.583, 0.028, 9.891], [-7.886, 2.723, 9.811], [-11.004, 2.74, 9.944], [-1.581, 2.74, 9.944], [-7.786, 4.499, 10.561], [-3.174, 1.796, 10.52], [-9.412, 1.794, 10.518], [-4.798, 4.502, 10.561], [-1.599, 4.583, 10.544], [-12.583, 1.835, 10.622], [-10.986, 4.582, 10.545], [-6.293, 1.861, 10.445], [-6.264, 5.973, 12.853], [-6.282, 3.373, 12.619], [-2.024, 5.882, 12.898], [-10.548, 5.885, 12.898], [-12.57, 2.558, 13.66], [-8.525, 2.546, 13.597], [-4.032, 2.562, 13.6], [-10.478, 1.648, 15.196], [-6.286, 1.713, 15.139], [-2.081, 1.649, 15.192], [-6.292, 4.309, 15.185], [-10.475, 4.298, 15.272], [-2.086, 4.3, 15.277], [-8.385, 3.155, 16.33], [-4.182, 3.158, 16.329], [-12.571, 3.151, 16.32], [-8.35, 5.97, 16.431], [-4.223, 5.973, 16.413], [-12.57, 5.961, 16.453], [-6.284, 2.401, 17.708], [-2.091, 2.351, 17.725], [-10.473, 2.361, 17.734], [-8.387, 4.313, 18.924], [-4.183, 4.312, 18.905], [-12.571, 4.299, 18.923], [-8.368, 1.598, 19.042], [-4.195, 1.591, 19.037], [-12.573, 1.583, 19.049], [-6.299, 3.176, 20.218], [-2.089, 3.164, 20.204], [-10.457, 3.172, 20.229], [-6.277, 5.9, 20.316], [-2.094, 5.889, 20.328], [-10.481, 5.898, 20.328], [-4.19, 2.458, 21.523], [-12.57, 2.456, 21.53], [-8.377, 2.385, 21.569], [-6.38, 4.248, 22.832], [-2.093, 4.152, 22.821], [-10.376, 4.24, 22.842], [-6.255, 1.601, 22.811], [-2.09, 1.541, 22.822], [-10.501, 1.595, 22.812]]}, "structure_relaxed_in_r2scan": {"lattice_angstrom": [[0.0, 5.448, 0.0], [-12.582, 0.0, 0.0], [4.198, 1.728, 38.807]], "species": ["In", "In", "In", "Ni", "Ni", "Ni", "In", "In", "In", "In", "In", "In", "In", "Ni", "N", "N", "N", "N", "N", "N", "N", "N", "Ga", "Ga", "Ga", "Ga", "Ga", "Ga", "Ga", "Ga", "N", "N", "N", "N", "N", "N", "N", "N", "Al", "Al", "Al", "Al", "Al", "Al", "Al", "Al", "N", "N", "N", "N", "N", "N", "N", "N", "Ga", "Ga", "Ga", "Ga", "Ga", "Ga", "Ga", "Ga", "N", "N", "N", "N", "N", "N", "N", "N", "Al", "Al", "Al", "Al", "Al", "Al", "Al", "Al", "N", "N", "N", "N", "N", "N", "N", "N", "Ga", "Ga", "Ga", "Ga", "Ga", "Ga", "Ga", "Ga", "N", "N", "N", "N", "N", "N", "N", "N", "Al", "Al", "Al", "Al", "Al", "Al", "Al", "Al", "N", "N", "N", "N", "N", "N", "N", "N", "Ga", "Ga", "Ga", "Ga", "Ga", "Ga", "Ga", "Ga", "N", "N", "N", "N", "N", "N", "N", "N", "Al", "Al", "Al", "Al", "Al", "Al", "Al", "Al", "N", "N", "N", "N", "N", "N", "N", "N", "Ga", "Ga", "Ga", "Ga", "Ga", "Ga", "Ga", "Ga", "In", "Ni", "In", "In", "In", "In", "In", "Ni", "Ni", "Ni", "In", "In", "In", "Ni", "Ni", "Ni", "In", "In", "In", "In", "In", "In", "In", "In", "In", "Ni", "Ni", "Ni", "Ni", "Ni", "Ni", "In", "In", "In", "In", "In", "In", "In", "In", "In", "Ni", "Ni", "Ni"], "cartesian_positions_angstrom": [[-4.185, 4.13, -15.011], [-8.399, 4.131, -15.009], [0.003, 4.394, -14.711], [-4.165, 1.278, -14.616], [-8.414, 1.278, -14.616], [-0.0, 1.598, -14.552], [-6.293, 0.021, -12.986], [-2.727, 5.412, -12.72], [-9.856, 5.415, -12.721], [-11.06, 2.655, -12.632], [-1.526, 2.653, -12.63], [-7.848, 2.678, -12.572], [-4.733, 2.679, -12.573], [0.003, 0.199, -12.45], [-6.292, 0.016, -10.615], [-0.001, -0.012, -10.524], [-3.131, 0.001, -10.516], [-9.453, 0.0, -10.517], [-7.873, 2.721, -10.448], [-4.711, 2.721, -10.448], [-11.016, 2.714, -10.446], [-1.567, 2.714, -10.445], [-4.726, 4.57, -9.899], [-7.858, 4.57, -9.899], [-1.561, 4.541, -9.848], [-11.023, 4.541, -9.849], [-6.292, 1.791, -9.85], [-9.452, 1.799, -9.829], [-0.001, 1.783, -9.831], [-3.132, 1.799, -9.828], [-4.724, 4.547, -7.915], [-7.86, 4.547, -7.915], [-6.292, 1.811, -7.894], [-11.011, 4.539, -7.879], [-1.572, 4.54, -7.879], [-9.437, 1.812, -7.875], [-3.147, 1.813, -7.875], [-0.001, 1.808, -7.868], [-7.863, 2.73, -7.328], [-4.72, 2.73, -7.327], [-6.292, 5.446, -7.319], [-1.572, 2.722, -7.31], [-9.434, 5.444, -7.316], [-11.011, 2.722, -7.31], [-3.15, 5.444, -7.316], [-0.001, 5.443, -7.301], [-9.434, -0.002, -5.422], [-11.008, 2.723, -5.417], [-6.291, 5.448, -5.426], [-7.862, 2.727, -5.43], [-3.149, 5.446, -5.422], [-4.721, 2.727, -5.43], [-0.0, -0.003, -5.412], [-1.574, 2.723, -5.417], [-11.007, 4.539, -4.758], [-12.582, 1.816, -4.758], [-7.862, 4.54, -4.76], [-9.434, 1.816, -4.763], [-4.72, 4.54, -4.76], [-6.291, 1.817, -4.764], [-1.575, 4.539, -4.758], [-3.149, 1.816, -4.763], [-11.009, 4.54, -2.798], [-12.582, 1.816, -2.798], [-7.864, 4.54, -2.798], [-9.436, 1.816, -2.798], [-4.718, 4.54, -2.798], [-6.291, 1.816, -2.798], [-1.573, 4.54, -2.798], [-3.145, 1.816, -2.798], [-9.436, 0.0, -2.226], [-11.009, 2.724, -2.226], [-6.291, 5.448, -2.226], [-7.864, 2.724, -2.226], [-3.145, 5.448, -2.226], [-4.718, 2.724, -2.226], [0.0, 0.0, -2.226], [-1.573, 2.724, -2.226], [-9.436, 0.0, -0.334], [-11.009, 2.724, -0.334], [-6.291, 5.448, -0.334], [-7.864, 2.724, -0.334], [-3.145, 5.448, -0.334], [-4.718, 2.724, -0.334], [0.0, 0.0, -0.334], [-1.573, 2.724, -0.334], [-11.009, 4.54, 0.334], [-12.582, 1.816, 0.334], [-7.864, 4.54, 0.334], [-9.436, 1.816, 0.334], [-4.718, 4.54, 0.334], [-6.291, 1.816, 0.334], [-1.573, 4.54, 0.334], [-3.145, 1.816, 0.334], [-11.009, 4.54, 2.3], [-12.582, 1.816, 2.3], [-7.864, 4.54, 2.3], [-9.436, 1.816, 2.3], [-4.718, 4.54, 2.3], [-6.291, 1.816, 2.3], [-1.573, 4.54, 2.3], [-3.145, 1.816, 2.3], [-9.436, 0.0, 2.872], [-11.009, 2.724, 2.872], [-6.291, 5.448, 2.872], [-7.864, 2.724, 2.872], [-3.145, 5.448, 2.872], [-4.718, 2.724, 2.872], [0.0, 0.0, 2.872], [-1.573, 2.724, 2.872], [-9.443, -0.003, 4.77], [-11.014, 2.724, 4.776], [-6.29, 5.444, 4.759], [-7.87, 2.716, 4.765], [-3.137, 5.445, 4.77], [-4.709, 2.716, 4.765], [0.001, 0.001, 4.783], [-1.566, 2.724, 4.776], [-11.011, 4.536, 5.442], [-12.581, 1.817, 5.447], [-7.865, 4.536, 5.406], [-9.446, 1.811, 5.428], [-4.715, 4.536, 5.406], [-6.29, 1.814, 5.407], [-1.569, 4.536, 5.442], [-3.134, 1.811, 5.428], [-6.289, 1.814, 7.365], [-4.72, 4.529, 7.36], [-11.006, 4.534, 7.423], [-1.571, 4.534, 7.423], [0.002, 1.819, 7.431], [-7.858, 4.528, 7.359], [-9.45, 1.805, 7.4], [-3.127, 1.805, 7.401], [-9.41, 5.43, 7.959], [-7.868, 2.717, 7.924], [-6.289, -0.005, 7.918], [-3.167, 5.43, 7.96], [-4.709, 2.717, 7.923], [-11.008, 2.722, 8.004], [-1.569, 2.722, 8.005], [0.002, 0.002, 7.99], [-6.288, 0.013, 9.794], [-9.356, 5.405, 9.853], [-4.688, 2.704, 9.81], [-3.219, 5.405, 9.854], [-12.58, 0.018, 9.895], [-7.886, 2.704, 9.81], [-11.003, 2.735, 9.942], [-1.572, 2.734, 9.944], [-7.777, 4.479, 10.578], [-3.167, 1.779, 10.537], [-9.408, 1.779, 10.534], [-4.798, 4.48, 10.577], [-1.602, 4.579, 10.559], [-12.577, 1.828, 10.646], [-10.974, 4.579, 10.558], [-6.287, 1.855, 10.479], [-6.271, 5.988, 12.858], [-6.288, 3.41, 12.584], [-2.096, 5.902, 12.858], [-10.478, 5.898, 12.852], [-12.573, 2.409, 13.739], [-8.505, 2.587, 13.628], [-4.059, 2.605, 13.627], [-10.459, 1.639, 15.204], [-6.284, 1.724, 15.167], [-2.109, 1.646, 15.204], [-6.289, 4.33, 15.196], [-10.495, 4.315, 15.244], [-2.075, 4.316, 15.251], [-8.386, 3.172, 16.32], [-4.187, 3.175, 16.331], [-12.576, 3.174, 16.338], [-8.362, 5.973, 16.438], [-4.212, 5.979, 16.425], [-12.572, 5.971, 16.478], [-6.288, 2.412, 17.704], [-2.098, 2.372, 17.722], [-10.471, 2.389, 17.717], [-8.384, 4.325, 18.931], [-4.188, 4.327, 18.912], [-12.577, 4.317, 18.928], [-8.372, 1.63, 19.029], [-4.206, 1.623, 19.044], [-12.569, 1.625, 19.046], [-6.294, 3.189, 20.208], [-2.094, 3.168, 20.205], [-10.469, 3.181, 20.213], [-6.286, 5.924, 20.292], [-2.094, 5.898, 20.303], [-10.475, 5.922, 20.291], [-4.199, 2.47, 21.53], [-12.57, 2.465, 21.533], [-8.381, 2.408, 21.555], [-6.378, 4.274, 22.788], [-2.094, 4.158, 22.824], [-10.385, 4.273, 22.79], [-6.267, 1.634, 22.801], [-2.094, 1.542, 22.765], [-10.497, 1.63, 22.799]]}}], "notes_on_the_results": {"notes": ["the search could add or remove atoms at the chemical potentials given, as if from a reservoir, and the interface energy includes what that gained; had the two crystals been their only source, with pure elements left over or the alloy's proportions shifted, the same cells would give 1.81 J/m², or less if those elements reacted in turn"]}, "run_times": ["structure search with the learned potential PET-MAD, 4 runs (173 to 202 atoms): 931 to 1,322 s each on 16 vCPUs (AMD EPYC).", "r²SCAN relaxation in our DFT code, 2 runs (201 to 202 atoms): 662 to 757 s each on 16 vCPUs (AMD EPYC, Intel Xeon).", "r²SCAN single point in our DFT code (202 atoms): 1,125 s on 16 vCPUs (AMD EPYC).", "r²SCAN single point in our DFT code (201 atoms): 290 s on 16 vCPUs (Intel Xeon)."]}